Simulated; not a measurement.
{"formula": "Ag2TeSeS2", "space_group": "Cc", "property": "refractive index and optical absorption", "method": {"name": "r²SCAN+rVV10 by independent particles, moved to HSE06's gap, without excitons, local fields, phonons or spin–orbit coupling", "program": "dft", "known_error": "In our tests on 54 crystals with direct gaps over 1.2 eV, it missed the refractive index measured below the gap by 3% on average, while Abbe numbers were about a quarter too high, and absorption near the edge was often only half the measured."}, "notes": ["Local fields, which are strong in a molecule or a molecular ion, would lower the index most along its bonds, and can halve the birefringence. If p, d or f levels of Te form a band edge, spin–orbit coupling mixes them, which can brighten a weak or forbidden transition, though not one that parity forbids, and can shrink the spread between polarisations.", "The onsets share the error of HSE06's gap. In our tests on 80 compounds of Cu or Ag, HSE06 missed the measured gap by 0.35 eV on average, and was usually too narrow.", "The remaining notes are on the crystal's structure and ground state.", "r²SCAN+rVV10 puts Cu's and Ag's filled d levels too high, so such a compound's gap is typically 0.6 to 1.1 eV too narrow, and can close."], "caution": "Some of these results are doubtful; see the notes after them.", "values": {"refractive_index_at_long_wavelengths": 3.08, "electronic_permittivity": 9.47, "refractive_index_at_589_nm": 4.15, "refractive_index_at_589_nm_by_polarisation": {"at 51° from c": 3.82, "at 22° from a": 4.16, "along b": 4.46}, "birefringence_at_long_wavelengths": 0.247, "birefringence_at_589_nm": 0.639, "abbe_number": null, "onset_of_direct_absorption_at_1_per_μm_eV": 1.94, "onset_above_band_gap_eV": 0.27, "onset_of_direct_absorption_at_10_per_μm_eV": 2.14, "direct_absorption_at_589_nm_per_μm": 7.3, "efficiency_of_an_ideal_solar_cell_0.5_μm_thick_by_direct_absorption_percent": 22.1}, "structure": {"cell": {"a": 6.896, "b": 11.611, "c": 7.983, "beta": 118.52}, "sites": [["Ag", "4a", 0, 0.0183, 0], ["Ag", "4a", 0.049, 0.2982, 0.5391], ["Te", "4a", 0.0299, 0.3433, 0.0321], ["Se", "4a", 0.4427, 0.019, 0.1672], ["S", "4a", 0.4239, 0.3709, 0.1944], ["S", "4a", 0.486, 0.3003, 0.7294]], "relaxed_in": "r²SCAN+rVV10", "starting_structure": "a calculated one from the Open Quantum Materials Database"}, "ground_state": {"method": "r²SCAN+rVV10", "program": "dft", "energy_above_hull_meV_per_atom": 16, "magnetic_order": "none"}, "notes_on_the_results": {"notes": ["Every transition is moved up by 0.63 eV, which makes the least direct gap 1.70 eV, as in HSE06. The band gap in HSE06 is 1.67 eV, and without phonons nothing is absorbed between the two.", "The transition across r²SCAN+rVV10's least direct gap, at Γ, is weak: its Kane energy 2|p|²/m is 0.03 eV, as a mean over polarisations. The first transition at that point whose mean Kane energy is 1 eV or more lies 0.61 eV higher.", "Some polarisation reaches 1 per μm at 1.85 eV, and at 1.98 eV all of them do, a spread of 0.13 eV. The first polarisation lies perpendicular to the bc plane and the last along b, 90° apart.", "Up to 9 eV, the mean ε₂, smoothed by 0.1 eV, has peaks of 9.4 at 2.4 eV and 9.7 at 3.4 eV.", "Light of 589 nm lies above the direct gap, so the index there is the real part of a complex one, which we haven't tested and which can change fast with the wavelength. The mean index doesn't rise from 656 nm to 486, where it is 3.73 and 3.42, so it has no Abbe number.", "Sunlight (AM1.5G) offers 23.5 mA/cm² above the band gap of 1.67 eV, of which a film 500 nm thick on a mirror, with no reflection at its front, absorbs 17.6. With only the radiative loss of a perfect absorber with that gap, a film's efficiency would be 22.1%.", "Spin–orbit coupling, which is left out, narrows the least direct gap by 0.05 eV, and may move the onsets by as much.", "The remaining notes are on the crystal's structure and ground state.", "Another structure of this formula, one from OQMD in space group Cc too but with its atoms arranged differently, lies 12 meV per atom below the crystal."]}, "run_times": {"this_property": ["HSE06 single point with band energies (12 atoms, 63 k-points, bands at 11 k-points): 67 s on 16 vCPUs (AMD EPYC).", "r²SCAN+rVV10 single point with independent-particle optics (12 atoms, 63 k-points, 135 bands, k·p interpolation between the k-points): 92 s on 4 vCPUs (Intel Xeon).", "r²SCAN+rVV10 single point with independent-particle optics (12 atoms, 63 k-points, 1 k-point for the optics, 18 empty bands): 64 s on 4 vCPUs (Intel Xeon).", "Together these used 28 vCPU-minutes."]}}